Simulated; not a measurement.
{"formula": "C18H15Cl2N3O2", "space_group": "P-1", "property": "spin–orbit splittings at the band edges", "method": {"name": "r²SCAN with spin–orbit coupling", "program": "dft", "known_error": "In our tests on 11 semiconductors with no atom heavier than tellurium, r²SCAN's split-off energies were typically 5% under the measured ones (in Carrier and Wei, arXiv:cond-mat/0403409), while its gaps are usually too narrow, and its spin splittings have had only one test against measurement (Sakano et al., arXiv:1205.3005)."}, "notes": ["The bands, and so the gap, were made self-consistent with spin–orbit coupling, with no atom moved.", "The crystal has an inversion, which with time reversal keeps every level twofold, so no band's spins are split.", "Coordinates of k are in the reciprocal axes of the conventional cell.", "The remaining notes are on the crystal's structure and ground state.", "In a crystal of molecules, the gap in r²SCAN+rVV10 was typically 35 to 45% narrower than by G₀W₀ in our tests."], "values": {"r²SCAN_gap_without_the_coupling_eV": 3.26, "r²SCAN_gap_with_the_coupling_eV": 3.26, "valence_top_at": "near k = (0.5, 0.33, 0.5)", "conduction_bottom_at": "near k = (0.13, 0.17, 0.58)", "valence_spin_splitting_meV": 0, "valence_spin_splitting_coefficient_α_eV_Å": 0, "conduction_spin_splitting_meV": 0, "conduction_spin_splitting_coefficient_α_eV_Å": 0}, "structure": {"cell": {"a": 7.718, "b": 8.976, "c": 13.202, "alpha": 74.24, "beta": 78.9, "gamma": 73.05}, "sites": [["C", "2i", -0.0037, 0.0189, 0.3443], ["C", "2i", 0.0279, 0.2973, 0.8404], ["C", "2i", 0.0338, 0.1421, 0.374], ["C", "2i", 0.0714, 0.2351, 0.0299], ["C", "2i", 0.0699, 0.7363, 0.3248], ["C", "2i", 0.0842, 0.7414, 0.213], ["C", "2i", 0.1158, 0.8667, 0.355], ["C", "2i", 0.1957, 0.1133, 0.4155], ["C", "2i", 0.2077, 0.3325, 0.8013], ["C", "2i", 0.2261, 0.7964, 0.1359], ["C", "2i", 0.2776, 0.8433, 0.3963], ["C", "2i", 0.3191, 0.9643, 0.426], ["C", "2i", 0.3322, 0.7448, 0.9556], ["C", "2i", 0.3548, 0.6089, 0.9177], ["C", "2i", 0.3829, 0.3316, 0.2013], ["C", "2i", 0.4076, 0.195, 0.1639], ["C", "2i", 0.4499, 0.8445, 0.9141], ["C", "2i", 0.4961, 0.5719, 0.8388], ["H", "2i", -0.0169, 0.2371, 0.1047], ["H", "2i", 0.0261, 0.5684, 0.5476], ["H", "2i", 0.0643, 0.7425, 0.6347], ["H", "2i", 0.1611, 0.1149, 0.0333], ["H", "2i", 0.1534, 0.3199, 0.0178], ["H", "2i", 0.1966, 0.4604, 0.7887], ["H", "2i", 0.226, 0.2079, 0.4401], ["H", "2i", 0.2586, 0.3005, 0.7255], ["H", "2i", 0.2648, 0.5306, 0.9523], ["H", "2i", 0.3086, 0.2665, 0.856], ["H", "2i", 0.2709, 0.3631, 0.2614], ["H", "2i", 0.318, 0.1157, 0.196], ["H", "2i", 0.4468, 0.9403, 0.457], ["H", "2i", 0.431, 0.9516, 0.9419], ["H", "2i", 0.5132, 0.4659, 0.8098], ["O", "2i", 0.0075, 0.5, 0.6196], ["O", "2i", 0.3565, 0.8415, 0.1454], ["N", "2i", 0.026, 0.629, 0.4049], ["N", "2i", 0.0419, 0.7164, 0.0558], ["N", "2i", 0.1913, 0.7821, 0.0378], ["Cl", "2i", 0.2098, 0.9462, 0.703], ["Cl", "2i", 0.4317, 0.6576, 0.4129]], "relaxed_in": "r²SCAN+rVV10", "starting_structure": "a measured one from the Crystallography Open Database"}, "ground_state": {"method": "r²SCAN+rVV10", "program": "dft", "energy_above_hull_meV_per_atom": 342, "magnetic_order": "none"}, "notes_on_the_results": {"notes": ["Without the coupling, neither edge is a threefold level that lies clear of the other bands, so no split-off energy is given.", "The remaining notes are on the crystal's structure and ground state.", "Its volume ends 5% smaller than in the measured structure from which it began. The calculation leaves out thermal and zero-point expansion."]}, "run_times": {"this_property": ["r²SCAN single point, 2 runs (80 atoms): 15 s (18 k-points) and 25 s (60 k-points) on 16 vCPUs (Intel Xeon).", "r²SCAN single point with band energies, 3 runs (80 atoms, 18 k-points): from 23 s (bands at 15 k-points) to 78 s (bands at 70 k-points) on 16 vCPUs (Intel Xeon), summing to 2.5 min.", "r²SCAN+SOC single point with band energies (80 atoms, 18 k-points, with a search for the band edges over many further k-points): 71 s on 16 vCPUs (Intel Xeon).", "Together these used 69 vCPU-minutes."]}}